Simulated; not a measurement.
{"formula": "Ti5Rh6Al", "space_group": "Immm", "property": "relaxed structure and formation energy", "method": {"name": "r²SCAN", "program": "dft", "known_error": "On alloys and other crystals with few anions or none in our tests, it missed measured formation enthalpies by 0.05 eV per atom and volumes by 1.5% on average. Its competing phases and elements may have used any of our builds. Put on one zero, their energies agreed within 0.13 meV per atom in nine of ten, but about one magnetic run in fifty ended in another state."}, "notes": ["A learned potential took the relaxation's first steps, and DFT finished it. No distortion of lower symmetry was looked for, except any that an order of spins or orbitals brings, so the crystal may be unstable against one.", "The hull is built from a list of measured and predicted phases of these elements, in the same method. Most of those were relaxed by a learned potential and then loosely by DFT, which in a few left the potential's cell as it was.", "In our tests the cohesive energies of 22 transition metals missed by 0.4 eV per atom on average, and a compound carries its elements' errors in proportion.", "The states at the Fermi level are averaged over about 0.1 eV.", "A label such as Ti1 counts that element's sites, in the structure's order.", "The formation energy is relative to ω-Ti (lower in r²SCAN than its usual form), fcc Rh and fcc Al.", "Our list of phases has no other structure of this formula, so none was compared.", "r²SCAN can give a metal moments that are too large, or that the real one lacks, and can choose the wrong order."], "caution": "Some of these results are doubtful; see the notes after them.", "values": {"formation_energy_eV_per_atom": -0.888, "energy_above_hull_meV_per_atom": 14, "cohesive_energy_eV_per_atom": 5.86, "band_gap_eV": 0.0, "states_at_fermi_level_per_eV_per_atom": 0.67, "unenhanced_sommerfeld_coefficient_mJ_per_K2_per_mol_of_atoms": 1.58, "density_g_per_cm3": 8.44, "volume_Å3_per_atom": 14.48, "magnetic_order": "antiferromagnetic", "kind_of_order_is_decided_in_this_method": false, "net_moment_μB_per_formula_unit": 0.0, "dimensions_of_bonding": 3, "is_polar": false, "nearest_neighbours_Å": {"Rh–Al": 2.58, "Ti–Rh": 2.62}, "neighbours": {"Ti1": "8 Rh (4 at 2.74 and 4 at 2.79 Å) and 4 Ti at 2.81 Å [cuboctahedron]", "Ti2": "8 Rh (4 at 2.62, 2 at 2.63 and 2 at 2.66 Å), 2 Al at 2.99 Å and 4 Ti (2 at 3.00 and 2 at 3.38 Å)", "Ti3": "8 Rh (2 at 2.64, 2 at 2.73 and 4 at 2.75 Å) and 6 Ti (2 at 2.81, 2 at 3.00 and 2 at 3.38 Å)", "Rh1": "2 Al at 2.58 Å, 6 Ti (2 at 2.63, 2 at 2.64 and 2 at 2.79 Å) and 5 Rh (4 at 2.94 and 1 at 3.04 Å)", "Rh2": "1 Al at 2.61 Å, 7 Ti at 2.62 to 2.75 Å and 4 Rh (2 at 2.92 and 2 at 2.94 Å)", "Al": "8 Rh (4 at 2.58 and 4 at 2.61 Å) and 4 Ti at 2.99 Å"}, "lowest_mixture_of_other_formulas": [{"formula": "TiRh", "space_group": "Cmcm", "share_of_atoms": 0.667, "formation_energy_eV_per_atom": -0.814, "structure_is_by_analogy": true}, {"formula": "Rh2TiAl", "space_group": "I4/mmm", "share_of_atoms": 0.333, "formation_energy_eV_per_atom": -1.077, "structure_is_from": "OQMD"}], "energy_above_that_mixture_meV_per_atom": 14}, "structure": {"cell": {"a": 4.168, "b": 6.744, "c": 12.367}, "sites": [["Ti", "2a", 0, 0, 0], ["Ti", "4i", 0, 0, 0.3269], ["Ti", "4j", 0.5, 0, 0.1521], ["Rh", "4h", 0, 0.2256, 0.5], ["Rh", "8l", 0, 0.2648, 0.1679], ["Al", "2d", 0.5, 0, 0.5]], "relaxed_in": "r²SCAN", "before_relaxation": {"source": "a calculated one from the Alexandria database", "space_group": "Immm", "cell": {"a": 4.201, "b": 6.758, "c": 12.457}, "sites": [["Ti", "2a", 0, 0, 0], ["Ti", "4i", 0, 0, 0.3278], ["Ti", "4j", 0.5, 0, 0.1552], ["Rh", "4h", 0, 0.2293, 0.5], ["Rh", "8l", 0, 0.2626, 0.1672], ["Al", "2d", 0.5, 0, 0.5]]}}, "notes_on_the_results": {"notes": ["The relaxed crystal is itself among the listed phases, one from Alexandria.", "The magnetic order is undecided, since the lowest states are too close to rank with confidence."]}, "run_times": {"relaxation_and_ground_state": ["The learned potential PET-MAD, first guess at the structure, which DFT may not use (12 atoms): 13 s on 4 vCPUs (Intel Xeon).", "r²SCAN single point, 12 runs: from 7 s (12 atoms, 48 k-points, spin-polarised) to 2.2 min (24 atoms, 96 k-points, spin-polarised, light settings) on 4 vCPUs, summing to 10 min.", "r²SCAN single point, 4 runs (spin-polarised, light settings): from 10 s (12 atoms, 288 k-points) to 27 s (24 atoms, 144 k-points) on 16 vCPUs (AMD EPYC), summing to 79 s.", "r²SCAN single point (24 atoms, 120 k-points, spin-polarised, light settings): 3 s on one H100 GPU.", "r²SCAN relaxation, 2 runs (12 atoms, spin-polarised): 59 s (243 k-points, 6 steps) and 67 s (480 k-points, 4 steps) on 4 vCPUs (Intel Xeon 6975P-C).", "r²SCAN relaxation (24 atoms, 240 k-points, spin-polarised, 6 steps): 84 s on 16 vCPUs (AMD EPYC).", "r²SCAN single point with band energies (24 atoms, 240 k-points, bands at 147 k-points, spin-polarised): 73 s on 16 vCPUs (AMD EPYC).", "Together these used 1.9 vCPU-hours and 3 s of an H100."]}}